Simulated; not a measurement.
{"property": "segregation of a dopant, solute or vacancy to a planar fault", "host": "Ti", "host_structure": "hcp", "fault": "I2 stacking fault on (0 0 0 1)", "guest": "Ge on a site of Ti", "series": ["Guests on sites of Ti at the I2 stacking fault on (0 0 0 1) in hcp Ti"], "definition": "A segregation energy is that of the cell with the guest at a site, less that with it at the reference, 10.5 Å from the fault's middle. A negative one means that the fault binds the guest.", "method": "r²SCAN, with plane waves and PAW, in a fixed periodic cell of 120 sites, in which the faults lie 23 Å apart and the guest 10.2 Å from its images. The learned potential PET-MAD, which knows no charge, relaxed 15 starts, with the guest or its neighbours pushed off each site. r²SCAN relaxed every atom, from each ideal site, keeping each start's symmetry. The plane waves faded out smoothly about a cutoff of 360 eV, with Gaussian smearing of 0.2 eV, and energies are taken to zero width. It was relaxed on 3×3×1 k-points, and its energy is on 6×6×2. The DFT code's search for lower electronic states ran on each final structure, on the coarser mesh, and included magnetic ones. PBEsol and RPBE repeated the main sites as single points on r²SCAN's structures, at 330 and 330 eV. The structures were scaled by 0.989 for PBEsol and 1.011 for RPBE, which brings the pure host to that functional's own volume. There is no spin–orbit coupling, and no vibration or temperature. Neighbours are listed out to 3.51 Å, or to 1.22 times the nearest one's distance if that is more.", "known_errors": "No segregation energy has been checked directly. The changes that they imply in an intrinsic fault's energy missed their check against four measured alloys of Cu and Ag, with 5 to 10% of solute: all fell, as measured, but the median error was 75% (8 mJ/m²), and the three of Cu fell too far. Wider or longer cells, or denser k-meshes, moved the energies of ten substitutional solutes in nonmagnetic elemental metals by 0.005 eV (5%) on average, and at most by 0.02. Larger cells weren't tried in compounds. A search with three times the starts and no symmetry changed one of 13 cases drawn at random, none of them an interstitial, by over 0.01 eV. That was Ni in TiN, by 0.06, which can leave its site in several directions. A metal's expansion is an estimate, corrected by the finer mesh's stress and a guessed stiffness, and can differ by 0.05 Å from its relaxed structure's.", "doubts": ["Some of these results are doubtful; see the notes after them."], "segregation_energy_on_the_site_nearest_the_fault's_middle_eV": {"r2SCAN": -0.327, "PBEsol": -0.313, "RPBE": -0.291}, "agreement": "The methods agree on the sign. They span 0.036, or 12% of their mean size.", "sites": [{"height_ang": -1.17, "segregation_energy_eV": {"r2SCAN": -0.327, "PBEsol": -0.313, "RPBE": -0.291}, "r2SCAN": {"without_the_guest": {"stacking": "cubic", "neighbours_ang": "3 Ti at 2.888, 3 Ti at 2.895, 6 Ti at 2.936"}, "neighbours_ang": "3 Ti at 2.843, 3 Ti at 2.854, 6 Ti at 2.891", "move_off_the_site_ang": 0.02, "moment_muB": 0.0, "segregation_on_the_coarser_mesh_eV": -0.317}}, {"height_ang": -3.51, "segregation_energy_eV": {"r2SCAN": -0.216, "PBEsol": -0.174, "RPBE": -0.177}, "r2SCAN": {"without_the_guest": {"stacking": "hexagonal", "neighbours_ang": "3 Ti at 2.883, 3 Ti at 2.888, 6 Ti at 2.936"}, "neighbours_ang": "3 Ti at 2.826, 3 Ti at 2.840, 6 Ti at 2.913", "move_off_the_site_ang": 0.02, "segregation_on_the_coarser_mesh_eV": -0.209}}, {"height_ang": -5.84, "segregation_energy_eV": {"r2SCAN": -0.031}, "r2SCAN": {"without_the_guest": {"stacking": "hexagonal", "neighbours_ang": "3 Ti at 2.868, 3 Ti at 2.883, 6 Ti at 2.936"}, "neighbours_ang": "6 Ti at 2.823, 6 Ti at 2.891", "move_off_the_site_ang": 0.01, "segregation_on_the_coarser_mesh_eV": -0.033}}, {"height_ang": -8.16, "segregation_energy_eV": {"r2SCAN": 0.024}, "r2SCAN": {"without_the_guest": {"stacking": "hexagonal", "neighbours_ang": "3 Ti at 2.868, 3 Ti at 2.876, 6 Ti at 2.936"}, "neighbours_ang": "6 Ti at 2.821, 6 Ti at 2.889", "move_off_the_site_ang": 0.0, "segregation_on_the_coarser_mesh_eV": 0.026}}, {"height_ang": -10.48, "role": "the reference", "stands_at_eV": 0.0, "r2SCAN": {"without_the_guest": {"stacking": "hexagonal", "neighbours_ang": "3 Ti at 2.871, 3 Ti at 2.876, 6 Ti at 2.936"}, "neighbours_ang": "6 Ti at 2.823, 6 Ti at 2.889", "move_off_the_site_ang": 0.0}}], "change_in_the_fault's_energy_for_each_percent_of_those_sites_mJ_per_m2": {"about": "It's an estimate for dilute guests spread at random, with no segregation. One part sums the energies on the 6 atomic planes of Ti nearest the fault, and is uncertain by about 3.1, from the reference alone. The other is from the fault's own stress, as each per cent changes the lattice by −0.097%, taken as alike along all axes.", "r2SCAN": -25.4, "its_parts": {"from_the_sites": -24.6, "from_the_lattice": -0.8}}, "relaxation_volume_at_the_reference_from_the_cell's_pressure_r2SCAN_ang3": -5.0, "clean_fault_r2SCAN": {"energy_mJ_per_m2": 343, "expansion_along_the_normal_ang": 0.08, "volume_for_each_site_ang3": 17.38}, "perfect_crystal_r2SCAN": {"space_group": "P6_3/mmc (194)", "unstrained_cell_to_which_the_indices_refer": {"a_ang": 2.936, "b_ang": 2.936, "c_ang": 4.639, "alpha": 90.0, "beta": 90.0, "gamma": 120.0}, "bulk_modulus_at_fixed_shape_and_sites_GPa": 117}, "structures_r2SCAN": {"about": "The atoms are those nearest the guest, in Å from it, with z along the fault's normal.", "cell_ang": [[8.808, -5.085, 0.0], [0.0, 10.17, 0.0], [-1.468, -0.848, 23.278]], "at_a_height_of_-1.17_ang": ["Ge 0.000 0.000 0.000", "Ti 0.001 -1.674 2.296", "Ti -1.449 0.837 2.296", "Ti 1.454 0.839 2.296", "Ti 1.416 -0.819 -2.337", "Ti -0.001 1.636 -2.337", "Ti -1.419 -0.819 -2.337", "Ti 1.450 2.500 -0.037", "Ti 2.890 0.006 -0.037", "Ti -1.440 -2.506 -0.036", "Ti -2.890 0.006 -0.036", "Ti 1.440 -2.509 -0.037", "Ti -1.453 2.502 -0.037", "Ti -2.991 -1.727 2.371", "Ti 2.996 -1.728 2.371", "Ti 0.002 3.458 2.371", "Ti 2.996 1.730 -2.395", "Ti -0.001 -3.460 -2.395", "Ti -2.997 1.729 -2.395", "Ti -0.001 0.000 -4.677", "Ti 1.464 -0.843 4.635", "Ti 0.002 1.689 4.635", "Ti -1.461 -0.844 4.638", "Ti -1.476 -4.203 2.316", "Ti -4.379 0.823 2.316", "Ti 1.481 -4.202 2.316", "Ti -2.899 3.384 2.316", "Ti 2.931 -3.365 -2.357", "Ti 4.379 -0.858 -2.357", "Ti -1.449 4.221 -2.357"], "at_the_reference": ["Ge 0.000 0.000 0.000", "Ti 1.422 -0.822 2.295", "Ti 1.421 -0.821 -2.296", "Ti -0.001 1.643 2.295", "Ti 0.000 1.641 -2.296", "Ti -1.422 -0.821 -2.296", "Ti -1.424 -0.822 2.296", "Ti 1.477 2.482 -0.004", "Ti 2.888 0.038 -0.004", "Ti -1.411 -2.519 -0.004", "Ti -2.887 0.038 -0.004", "Ti 1.412 -2.521 -0.004", "Ti -1.477 2.484 -0.004", "Ti 2.989 1.726 2.340", "Ti 0.000 -3.451 2.339", "Ti 0.000 -3.450 -2.340", "Ti -2.989 1.726 2.339", "Ti -2.988 1.725 -2.340", "Ti 2.989 1.726 -2.340", "Ti 0.000 0.000 4.619", "Ti 0.001 0.000 -4.631", "Ti 4.370 -0.834 -2.310", "Ti 1.463 4.202 -2.310", "Ti -4.372 -0.835 2.308", "Ti -2.909 -3.369 2.308", "Ti 2.908 -3.369 2.310", "Ti 2.907 -3.368 -2.311", "Ti -1.463 4.203 2.310", "Ti -1.464 4.202 -2.311", "Ti -4.381 -2.529 -0.004"]}, "notes_on_the_results": {"doubts": ["r²SCAN gave the host's atoms moments of up to 0.33 μB, though it isn't a magnet. It tends to overstate metals' magnetism."]}, "run_times": ["r²SCAN relaxation of the perfect crystal, in the DFT code (2 atoms): 17 s on 8 vCPUs (AMD EPYC).", "r²SCAN relaxation of a fault, with single points of it and of the perfect crystal, in the DFT code (10 atoms): 127 s on 16 vCPUs (AMD EPYC).", "a search of a guest's sites and forms on the learned potential PET-MAD (120 atoms): 25 s on 16 vCPUs (Intel Xeon).", "r²SCAN runs of the wide cell without a guest, in the DFT code, 2 runs (120 atoms): 103 to 194 s each on 16 vCPUs (AMD EPYC).", "r²SCAN relaxation and single point of a guest at one site, in the DFT code, 5 runs (120 atoms): 556 to 8,376 s each on 32 vCPUs (AMD EPYC).", "PBEsol search for the perfect crystal's volume, in the DFT code (2 atoms): 5 s on 8 vCPUs (AMD EPYC).", "PBEsol single points on r²SCAN's structures, in the DFT code, 2 runs (120 atoms): 517 to 556 s each on 16 vCPUs (AMD EPYC).", "PBEsol single points on r²SCAN's structures, in the DFT code (120 atoms): 435 s on 32 vCPUs (Intel Xeon).", "RPBE search for the perfect crystal's volume, in the DFT code (2 atoms): 7 s on 8 vCPUs (AMD EPYC).", "RPBE single points on r²SCAN's structures, in the DFT code, 2 runs (120 atoms): 577 to 589 s each on 16 vCPUs (AMD EPYC).", "RPBE single points on r²SCAN's structures, in the DFT code (120 atoms): 640 s on 32 vCPUs (AMD EPYC)."]}